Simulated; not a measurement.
{"formula": "Ba2TeSe", "space_group": "P4/mmm", "property": "band gap", "method": {"name": "HSE06, without phonons or spin–orbit coupling, but for the values that name the coupling", "program": "dft", "known_error": "In our tests on 150 semiconductors to which it gave 1 to 4 eV, HSE06 missed the measured gap by 0.3 eV on average, and was up to about 1 eV too narrow in ionic ones."}, "notes": ["The change that spin–orbit coupling makes to the gap is from HSE06 made self-consistent with it.", "In our tests on 16 gaps under 4 eV, HSE06 with the coupling was 0.2 eV narrower than measured on average, and it can be 1 eV narrower in an ionic crystal."], "caution": "The crystal's structure or ground state is in some doubt; see the notes after the results.", "structure": {"cell": {"a": 4.828, "c": 6.83}, "sites": [["Ba", "1a", 0, 0, 0], ["Ba", "1d", 0.5, 0.5, 0.5], ["Te", "1b", 0, 0, 0.5], ["Se", "1c", 0.5, 0.5, 0]], "relaxed_in": "r²SCAN+rVV10", "starting_structure": "a calculated one from the Alexandria database"}, "values": {"band_gap_eV": 2.47, "gap_type": "direct", "valence_top_at": "Γ", "conduction_bottom_at": "Γ", "least_direct_gap_eV": 2.47, "band_gap_with_spin_orbit_eV": 2.2, "least_direct_gap_with_spin_orbit_eV": 2.2}, "ground_state": {"method": "r²SCAN+rVV10", "program": "dft", "energy_above_hull_meV_per_atom": 38, "band_gap_eV": 2.04, "band_gap_with_spin_orbit_eV": 1.8, "magnetic_order": "none"}, "notes_on_the_results": {"notes": ["The remaining notes are on the crystal's structure and ground state.", "Another structure of this formula, one from Alexandria in space group R-3m, lies 26 meV per atom below the crystal."]}, "run_times": {"this_property": ["HSE06 single point, 2 runs (4 atoms): 8 s (32 k-points) and 9 s (64 k-points) on 16 vCPUs (AMD EPYC).", "HSE06+SOC single point (4 atoms, 32 k-points): 27 s on 16 vCPUs (AMD EPYC).", "Together these used 12 vCPU-minutes."]}}